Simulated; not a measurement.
{"formula": "Ca4LaPd5", "space_group": "P4/mmm", "property": "Bader charges", "method": {"name": "r²SCAN, with Bader's analysis of the density", "program": "our DFT code", "known_error": "In our tests on over 100 crystals, our DFT code's and VASP's mean charges of an element differed by 0.01 e in the median, and by about 0.3 e at most, in perchlorates, where our DFT code's match a calculation with all the electrons."}, "notes": ["Sites are numbered by element in the order of the structure's list, and are given only where an element's atoms differ by 0.05 e or more.", "A Bader charge is not an oxidation state: in a salt it's usually smaller, and in an alloy it also counts how the atoms share the space.", "Our own script averages the atoms' charges, and gives any maximum of the density on a bond between two like atoms of a non-metal or metalloid to those atoms.", "Electrons between the atoms, as in an electride, count as an atom's unless the density has a maximum there."], "structure": {"cell": {"a": 3.548, "c": 17.659}, "sites": [["Ca", "2g", 0, 0, 0.207], ["Ca", "2g", 0, 0, 0.4024], ["La", "1a", 0, 0, 0], ["Pd", "1d", 0.5, 0.5, 0.5], ["Pd", "2h", 0.5, 0.5, 0.1032], ["Pd", "2h", 0.5, 0.5, 0.3042]], "relaxed_in": "r²SCAN", "starting_structure": "a calculated one from the Alexandria database"}, "values": {"mean_charges_e": {"Ca": 1.34, "La": 1.38, "Pd": -1.35}, "charges_of_unlike_sites_e": {"Pd1": -1.36, "Pd2": -1.32, "Pd3": -1.37}, "mean_basin_volumes_Å3": {"Ca": 13.7, "La": 21.3, "Pd": 29.2}}, "ground_state": {"method": "r²SCAN", "program": "our DFT code", "energy_above_hull_meV_per_atom": 25, "magnetic_order": "none"}, "run_times": {"this_property": ["Our DFT code, r²SCAN single point with Bader charges (10 atoms, 392 k-points): 29 s on 4 vCPUs (AMD EPYC)."]}}